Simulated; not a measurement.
{"formula": "UBi", "space_group": "Pm-3m", "property": "magnetic ground state among collinear orders", "method": {"name": "r²SCAN+rVV10", "program": "dft", "known_error": "On compounds of Ce, Yb and the actinides in our tests, it told rightly whether a magnet has a net moment or is an antiferromagnet in 29 of 41, and gave moments to 30 of 43 that have no magnetic order. Its competing phases and elements may have used any of our builds. Put on one zero, their energies agreed within 0.13 meV per atom in nine of ten, but about one magnetic run in fifty ended in another state."}, "notes": ["The moments are spins alone, and a site's is that within a sphere whose radius is about 0.4 of its atom's shortest bond.", "The values with spin–orbit coupling rest on a further run, with no atom moved and the spins started along c. All the others leave it out. A small change in an actinide's spin doesn't show that the coupling matters little.", "The polarisation is averaged over about 0.1 eV.", "A partly filled 5f shell has several states in r²SCAN, and a calculation can end in one that is up to 0.1 eV per atom above the lowest, with another gap and another ranking of the magnetic orders. In our tests, r²SCAN's volumes for metals with moments on uranium ran from 4% too small to 7% too large.", "The moments on uranium are the spins alone, without the orbital moment, which opposes the spin and is usually as large or larger. The real moments on uranium, and their order, may be quite different, and in many such metals they vanish.", "The fillings of the 5f orbitals in these states weren't compared, so some of the difference between them may not be a coupling of the spins.", "DFT can miss strong correlation in the 5f bands of uranium, so the real states at the Fermi level may be quite different.", "r²SCAN+rVV10 can give a metal moments that are too large, or that the real one lacks, and can choose the wrong order."], "caution": "Some of these results are doubtful; see the notes after them.", "values": {"magnetic_order": "ferromagnetic", "kind_of_order_is_decided_in_this_method": true, "net_moment_μB_per_formula_unit": 3.07, "magnetisation_T": 0.64, "site_moments_μB": {"U": 2.79, "Bi": -0.23}, "spin_polarisation_at_fermi_level_percent": 52, "with_spin_orbit": {"sizes_of_spin_moments_μB": {"U": 2.67, "Bi": 0.19}, "net_spin_moment_μB_per_formula_unit": 3.04}, "without_it_on_the_same_k_points": {"sizes_of_spin_moments_μB": {"U": 2.79, "Bi": 0.23}, "net_spin_moment_μB_per_formula_unit": 3.07}, "list_of_orders": [{"order": "parallel spins", "energy_meV_per_magnetic_atom": 0}, {"order": "spins opposed in 1/6 of the U–U pairs at 3.83 Å", "energy_meV_per_magnetic_atom": 59}, {"order": "spins opposed in 1/3 of the U–U pairs at 3.83 Å", "energy_meV_per_magnetic_atom": 130}, {"order": "spins opposed in 2/3 of the U–U pairs at 3.83 Å", "energy_meV_per_magnetic_atom": 378}, {"order": "spins opposed in all of the U–U pairs at 3.83 Å", "energy_meV_per_magnetic_atom": 458}]}, "measured": ["Measured on UBi (Fm-3m): ordered moment 3 μB (for U, neutron diffraction).", "Measured on UBi (Fm-3m): ordered moment 3 μB (for U)."], "structure": {"cell": {"a": 3.826}, "sites": [["U", "1a", 0, 0, 0], ["Bi", "1b", 0.5, 0.5, 0.5]], "relaxed_in": "r²SCAN+rVV10", "starting_structure": "a calculated one from the Open Quantum Materials Database"}, "ground_state": {"method": "r²SCAN+rVV10", "program": "dft", "energy_above_hull_meV_per_atom": 109}, "notes_on_the_results": {"notes": ["By their coarse meshes of k-points, the list's energies can be several meV off.", "The crystal lies 109 meV per atom above another structure of this formula, in space group R-3m.", "This is the lowest state found from six collinear starts. The list's distances and energies, per U, are from rougher runs with fewer k-points, on the structure relaxed from parallel spins. With the two compared states relaxed and with the full k-points, the best other state of short period (spins opposed in 1/3 of the pairs at 3.83 Å) lies 107 meV per U higher. An order that turns over less often, as with two layers up and two down, or unevenly, as with one spin in four, lies closer to parallel spins, at +42 meV per U with the full k-points, but isn't counted as the best other state. The list leaves out the state without moments, which lies at +1392."]}}